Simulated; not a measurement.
{"subject": "A step of wet etching: the Ge–Ge bond of Ge(GeH₃)(OH)₂–GeH₃, attacked in water by OH⁻, with 3 further water molecules", "context": "The cluster is a free molecule that stands for one site of germanium, with no lattice to hold it. The etchant is met in TMAH, KOH and ammonia baths. Clusters and etchants are crossed systematically, so this needn't be a workable etch, and one step's rate isn't a film's etch rate.", "cluster_smiles": "[OH][Ge:1]([OH])([GeH3])[GeH3:2]", "etchant_smiles": "[OH-:3]", "numbered_atoms": "1 is the centre, 2 leaves it, and 3 or an atom like it attacks. Protons on N, O, S and halogens are free to move, so the names are of the starting forms.", "total_charge": -1, "method": {"search": "A learned potential (OrbMol-v2), with a correction for the solvent that we fitted to DFT, searched at random for the complexes, intermediates and saddles, with protons passing directly or by way of the other molecules. It kept only paths on which the named etchant breaks the named bond, though a water may bind the centre too, and which leave the cluster's other bonds whole. So an attack by another of the molecules, on another bond or on a capping group may be faster. Most of that search ran on a quicker network that we taught to copy the potential, which then refined the lowest. All structures are closed shells, so no path by way of radicals, or of the solid's own electrons and holes, was searched.", "structures_and_vibrations": "B3LYP-D4 in PySCF, in a C-PCM continuum of water with SMD's radii (but at least 2 Å for metals), then converged the lowest candidates, followed each saddle downhill to both its ends by relaxations in short steps, and gave the vibrations, by differences of its forces. Its basis is def2-SVP on H to F, and def2-TZVP on heavier atoms without the main groups' f functions, with diffuse functions on N, chalcogens and halogens. Every structure, vibration and energy here is from DFT or beyond. ", "energies": "Final energies are single points by PySCF, in the def2-TZVPD basis with density fitting, in SMD's continuum of water at 25 °C, with SMD18's radii for Br and I and at least 2 Å for each metal. Elements past Kr have def2's scalar-relativistic core potentials, and there is no other relativity, no spin–orbit coupling and no counterpoise correction. The second continuum is C-PCM, with 1.2 times the van der Waals radii (1.32 Å for H, and at least 2.4 Å for metals) and no surface tensions. The values in a vacuum are on the same structures. There most ions with two or more negative charges don't bind their last electrons, which only the basis holds in. CCSD(T) is a composite estimate of its basis limit in a vacuum, with ωB97M-V's solvation energy added: Hartree–Fock in quadruple zeta, MP2's correlation extrapolated from triple and quadruple zeta (both by PySCF), and Psi4's DLPNO-CCSD(T) less its local MP2 in triple zeta, with its normal cut-offs, but for a tight one on pairs and looser ones on triples. The bases are jun-cc-pV(n+d)Z for H, B to F and Al to Cl, cc-pwCVnZ for the d block, and aug-cc-pwCVnZ less its highest diffuse shell for the heavier p block, with core potentials from Cu on. The d block's outer cores and the heavier p block's d shells are correlated, and other cores are frozen. On 14 small reactions of ours, the local approximation was 0.014 eV (0.6% of their mean size) from canonical CCSD(T) on average, and at most 0.04 eV (3%), and bound every complex a little too weakly.", "charges_and_bond_orders": "Charges, Wiberg's bond orders (both in intrinsic atomic orbitals) and frontier levels are ωB97M-V's in SMD. Atoms are numbered by their lines in that point's own structure, and angles are in degrees.", "free_energies": "A free energy adds to each method's energy the zero-point and thermal terms of a rigid rotor and harmonic oscillator, with Grimme's free-rotor entropy for soft modes, at 1 mol/L. Each state is the lowest arrangement that was found for it, with no symmetry number or entropy of conformers, so values are for one bond. Changes of conformer and of hydrogen bonds, the moves of protons away from an intermediate's centre or within the reactants' and products' complexes, and a metal's uptake of water are all taken to be fast.", "barriers_and_rates": "The barrier is the largest rise in free energy along the path, from the separate reactants, their complex, or any intermediate that is reached before that rise's top. B3LYP-D4, with estimated thermal terms, judges which minima off the path are so reached. But where such a minimum seemed deep enough to raise the barrier, and its way in lay within about 30 kJ/mol of that top, ωB97M-V at 25 °C settles it for all methods. Every method's barrier is along the path that is lowest by ωB97M-V, which needn't be its own lowest. Rates are Eyring's, with no tunnelling or recrossing. The continuum is that of pure water at 25 °C at every temperature, which is a rough stand-in for a hot or concentrated bath, and its own entropy is counted in the energy. Bringing molecules together costs a gas's entropy here, so a barrier from the separate reactants probably grows too fast with temperature, by roughly 15 kJ/mol in 100 K, and these rates give no reliable activation energy."}, "known_errors": "These calculations missed their check against measurements, in every method. On 31 measured rates of molecules in water, ωB97M-V's barriers are 13 kJ/mol (17%) off on average, which is over a hundredfold in rate. It orders 49 of 53 clearly different pairs of molecules' rates rightly, but its differences are about as far off as the measured ones are large. Against 19 etch rates of Si, Ge and their compounds, each taken as one site's barrier, it's 27 kJ/mol (30%) off, and orders only 16 of 21 clear pairs rightly, so it doesn't predict selectivities. Its 22 activation energies are 30 kJ/mol (51%) too low on average. No molecule tested an oxidation, fluoride's attack on Si, or any bond of Si or Ge but Si–O, and nothing tested HfO₂, ZrO₂, a low-k film or any III–V compound but AlN. For bonds of Ge, ωB97M-V rightly makes SiGe slower than Si in TMAH, but with a barrier 40 kJ/mol (46%) too high. That of Ge in H₂O₂ is 57 (83%) too high, which wrongly makes it slower than Si there, though it really etches far faster. Water's own path also runs in such a bath, so a barrier above water's doesn't mean that this etchant slows the step. In our own tests, three new searches in place of the one, with an earlier and less thorough way of following them up, moved 102 barriers by 4 kJ/mol (6%) on average, 13 of them by over 10, and by at most 26. Converging and vibrating the structures again in a triple-zeta basis on every atom moved 21 smaller cases' barriers by 1.2 kJ/mol (1.4%) on average, and by at most 4. The forces leave out the grid's response. Adding it, on a finer grid, moved 34 structures' free energies by 0.3 kJ/mol on average (0.4% of a typical barrier), and by at most 3.", "separate_reactants": {"about": "The zero of every level is the cluster alone at 1 mol/L, and the etchant together with its waters at 1 mol/L, each in the continuum.", "cluster": {"centre": "Ge2", "centre's_charge": 0.92, "centre's_neighbours": [{"atoms": "Ge2–Ge5", "group": "GeH₃, which leaves", "length_ang": 2.448, "bond_order": 0.93, "charge": 0.25}, {"atoms": "Ge2–O1", "group": "OH", "length_ang": 1.833, "bond_order": 0.74, "charge": -0.89, "hydrogen_bonds_accepted": 0, "angle_from_the_leaving_atom": 109}, {"atoms": "Ge2–O3", "group": "OH", "length_ang": 1.833, "bond_order": 0.74, "charge": -0.89, "hydrogen_bonds_accepted": 0, "angle_from_the_leaving_atom": 109}, {"atoms": "Ge2–Ge4", "group": "GeH₃", "length_ang": 2.439, "bond_order": 0.95, "charge": 0.28, "angle_from_the_leaving_atom": 123}], "highest_filled_eV": -9.224, "lowest_empty_eV": 0.907}, "etchant_with_its_waters": {"molecules": "OH⁻ + 3 H₂O", "highest_filled_eV": -9.85}}, "mechanism": "associative: the centre takes a new group, and the bond breaks afterwards", "lowest_path_found": [{"point": "the reactants' complex", "molecules": "Ge₃H₇O₂⁻ + 4 H₂O", "free_energy_at_25_C_kJ_per_mol": {"ωB97M-V": 15.1, "PBE0-D3(BJ)": 9.6, "r²SCAN-D4": 4.1, "LC-ωPBE-D3(BJ)": 17.9, "ωB97M-V in C-PCM": 5.5}, "energy_without_thermal_terms_by_ωB97M-V_kJ_per_mol": -57.0, "centre": "Ge2", "centre's_charge": 0.91, "centre's_neighbours": [{"atoms": "Ge2–Ge5", "group": "GeH₃, which leaves", "length_ang": 2.454, "bond_order": 0.91, "charge": 0.21}, {"atoms": "Ge2–O1", "group": "O", "length_ang": 1.762, "bond_order": 0.94, "charge": -1.02, "hydrogen_bonds_accepted": 2, "angle_from_the_leaving_atom": 111}, {"atoms": "Ge2–O3", "group": "OH", "length_ang": 1.857, "bond_order": 0.68, "charge": -0.88, "hydrogen_bonds_accepted": 1, "angle_from_the_leaving_atom": 106}, {"atoms": "Ge2–Ge4", "group": "GeH₃", "length_ang": 2.449, "bond_order": 0.93, "charge": 0.22, "angle_from_the_leaving_atom": 117}], "imaginary_modes_counted_as_real_per_cm": ["23i"]}, {"point": "saddle 1", "what": "Between the two ends of its descents, Ge2–O6 forms and H22 moves from O6 to O8.", "unstable_mode_per_cm": "677i", "that_mode_mostly_changes": ["O6–H22", "O8–H22"], "free_energy_at_25_C_kJ_per_mol": {"ωB97M-V": 39.8, "PBE0-D3(BJ)": 41.4, "r²SCAN-D4": 32.9, "LC-ωPBE-D3(BJ)": 44.9, "ωB97M-V in C-PCM": 31.2}, "energy_without_thermal_terms_by_ωB97M-V_kJ_per_mol": -23.5, "centre": "Ge2", "centre's_charge": 0.91, "centre's_neighbours": [{"atoms": "Ge2–Ge5", "group": "GeH₃, which leaves", "length_ang": 2.437, "bond_order": 0.94, "charge": 0.25}, {"atoms": "Ge2–O1", "group": "OH", "length_ang": 1.826, "bond_order": 0.73, "charge": -0.88, "hydrogen_bonds_accepted": 1, "angle_from_the_leaving_atom": 113}, {"atoms": "Ge2–O3", "group": "OH", "length_ang": 1.875, "bond_order": 0.65, "charge": -0.86, "hydrogen_bonds_accepted": 1, "angle_from_the_leaving_atom": 100}, {"atoms": "Ge2–Ge4", "group": "GeH₃", "length_ang": 2.439, "bond_order": 0.93, "charge": 0.27, "angle_from_the_leaving_atom": 125}, {"atoms": "Ge2–O6", "group": "OH", "length_ang": 2.708, "bond_order": 0.13, "charge": -0.96, "hydrogen_bonds_accepted": 1, "angle_from_the_leaving_atom": 78}], "other_changing_bonds": [{"atoms": "O6–H22", "length_ang": 1.269, "bond_order": 0.39}, {"atoms": "O8–H22", "length_ang": 1.162, "bond_order": 0.48}]}, {"point": "intermediate 1", "what": "an adduct", "molecules": "Ge₃H₉O₃⁻ + 3 H₂O", "free_energy_at_25_C_kJ_per_mol": {"ωB97M-V": 28.3, "PBE0-D3(BJ)": 35.2, "r²SCAN-D4": 24.6, "LC-ωPBE-D3(BJ)": 38.1, "ωB97M-V in C-PCM": 16.0}, "energy_without_thermal_terms_by_ωB97M-V_kJ_per_mol": -51.8, "centre": "Ge2", "centre's_charge": 0.94, "centre's_neighbours": [{"atoms": "Ge2–Ge5", "group": "GeH₃, which leaves", "length_ang": 2.456, "bond_order": 0.91, "charge": 0.21}, {"atoms": "Ge2–O1", "group": "OH", "length_ang": 1.985, "bond_order": 0.5, "charge": -0.9, "hydrogen_bonds_accepted": 1, "angle_from_the_leaving_atom": 89}, {"atoms": "Ge2–O3", "group": "OH", "length_ang": 2.033, "bond_order": 0.45, "charge": -0.93, "hydrogen_bonds_accepted": 1, "angle_from_the_leaving_atom": 91}, {"atoms": "Ge2–Ge4", "group": "GeH₃", "length_ang": 2.446, "bond_order": 0.92, "charge": 0.22, "angle_from_the_leaving_atom": 121}, {"atoms": "Ge2–O9", "group": "OH", "length_ang": 1.863, "bond_order": 0.66, "charge": -0.85, "hydrogen_bonds_accepted": 1, "angle_from_the_leaving_atom": 125}]}, {"point": "saddle 2", "what": "Between the two ends of its descents, Ge2–Ge5 breaks.", "unstable_mode_per_cm": "81i", "that_mode_mostly_changes": ["Ge2–Ge5"], "free_energy_at_25_C_kJ_per_mol": {"ωB97M-V": 58.4, "PBE0-D3(BJ)": 61.8, "r²SCAN-D4": 55.6, "LC-ωPBE-D3(BJ)": 79.1, "ωB97M-V in C-PCM": 38.1}, "energy_without_thermal_terms_by_ωB97M-V_kJ_per_mol": -13.4, "centre": "Ge2", "centre's_charge": 1.24, "centre's_neighbours": [{"atoms": "Ge2–Ge5", "group": "GeH₃, which leaves", "length_ang": 3.14, "bond_order": 0.29, "charge": -0.31}, {"atoms": "Ge2–O1", "group": "OH", "length_ang": 1.831, "bond_order": 0.71, "charge": -0.93, "hydrogen_bonds_accepted": 0, "angle_from_the_leaving_atom": 176}, {"atoms": "Ge2–O3", "group": "OH", "length_ang": 1.838, "bond_order": 0.68, "charge": -0.84, "hydrogen_bonds_accepted": 1, "angle_from_the_leaving_atom": 82}, {"atoms": "Ge2–Ge4", "group": "GeH₃", "length_ang": 2.433, "bond_order": 0.91, "charge": 0.27, "angle_from_the_leaving_atom": 83}, {"atoms": "Ge2–O6", "group": "OH", "length_ang": 1.836, "bond_order": 0.68, "charge": -0.84, "hydrogen_bonds_accepted": 1, "angle_from_the_leaving_atom": 82}]}, {"point": "intermediate 2", "what": "an intermediate with the bond broken and a new group on the centre", "molecules": "Ge₂H₆O₃ + GeH₃⁻ + 3 H₂O", "free_energy_at_25_C_kJ_per_mol": {"ωB97M-V": 45.0, "PBE0-D3(BJ)": 50.4, "r²SCAN-D4": 43.1, "LC-ωPBE-D3(BJ)": 67.1, "ωB97M-V in C-PCM": 31.5}, "energy_without_thermal_terms_by_ωB97M-V_kJ_per_mol": -23.7, "centre": "Ge2", "centre's_charge": 1.34, "centre's_neighbours": [{"atoms": "Ge2–Ge5", "group": "GeH₃, which leaves", "length_ang": 4.211, "bond_order": 0, "charge": -0.4}, {"atoms": "Ge2–O1", "group": "OH", "length_ang": 1.824, "bond_order": 0.7, "charge": -0.85, "hydrogen_bonds_accepted": 1, "angle_from_the_leaving_atom": 73}, {"atoms": "Ge2–O3", "group": "OH", "length_ang": 1.791, "bond_order": 0.8, "charge": -0.9, "hydrogen_bonds_accepted": 0, "angle_from_the_leaving_atom": 152}, {"atoms": "Ge2–Ge4", "group": "GeH₃", "length_ang": 2.434, "bond_order": 0.92, "charge": 0.28, "angle_from_the_leaving_atom": 92}, {"atoms": "Ge2–O6", "group": "OH", "length_ang": 1.804, "bond_order": 0.74, "charge": -0.86, "hydrogen_bonds_accepted": 1, "angle_from_the_leaving_atom": 50}]}, {"point": "saddle 3", "what": "Between the two ends of its descents, H18 moves from O6 to Ge5.", "unstable_mode_per_cm": "1368i", "that_mode_mostly_changes": ["O6–H18", "Ge5–H18"], "free_energy_at_25_C_kJ_per_mol": {"ωB97M-V": 74.5, "PBE0-D3(BJ)": 72.3, "r²SCAN-D4": 56.6, "LC-ωPBE-D3(BJ)": 87.2, "ωB97M-V in C-PCM": 60.4}, "energy_without_thermal_terms_by_ωB97M-V_kJ_per_mol": 13.6, "centre": "Ge2", "centre's_charge": 1.31, "centre's_neighbours": [{"atoms": "Ge2–Ge5", "group": "GeH₄, which leaves", "length_ang": 4.252, "bond_order": 0, "charge": -0.06}, {"atoms": "Ge2–O1", "group": "OH", "length_ang": 1.841, "bond_order": 0.67, "charge": -0.86, "hydrogen_bonds_accepted": 1, "angle_from_the_leaving_atom": 64}, {"atoms": "Ge2–O3", "group": "OH", "length_ang": 1.812, "bond_order": 0.75, "charge": -0.92, "hydrogen_bonds_accepted": 0, "angle_from_the_leaving_atom": 125}, {"atoms": "Ge2–Ge4", "group": "GeH₃", "length_ang": 2.437, "bond_order": 0.91, "charge": 0.25, "angle_from_the_leaving_atom": 127}, {"atoms": "Ge2–O6", "group": "O", "length_ang": 1.76, "bond_order": 0.89, "charge": -0.96, "hydrogen_bonds_accepted": 2, "angle_from_the_leaving_atom": 39}], "other_changing_bonds": [{"atoms": "Ge5–H18", "length_ang": 1.789, "bond_order": 0.61}, {"atoms": "O6–H18", "length_ang": 1.302, "bond_order": 0.33}]}, {"point": "the products' complex", "molecules": "Ge₂H₅O₃⁻ + GeH₄ + 3 H₂O", "free_energy_at_25_C_kJ_per_mol": {"ωB97M-V": -0.6, "PBE0-D3(BJ)": 10.8, "r²SCAN-D4": -3.1, "LC-ωPBE-D3(BJ)": 3.2, "ωB97M-V in C-PCM": -2.4}, "energy_without_thermal_terms_by_ωB97M-V_kJ_per_mol": -59.4, "centre": "Ge2", "centre's_charge": 1.32, "centre's_neighbours": [{"atoms": "Ge2–Ge5", "group": "GeH₄, which leaves", "length_ang": 4.366, "bond_order": 0, "charge": 0.38}, {"atoms": "Ge2–O1", "group": "OH", "length_ang": 1.839, "bond_order": 0.67, "charge": -0.91, "hydrogen_bonds_accepted": 0}, {"atoms": "Ge2–O3", "group": "OH", "length_ang": 1.82, "bond_order": 0.72, "charge": -0.93, "hydrogen_bonds_accepted": 0}, {"atoms": "Ge2–Ge4", "group": "GeH₃", "length_ang": 2.438, "bond_order": 0.9, "charge": 0.21}, {"atoms": "Ge2–O6", "group": "O", "length_ang": 1.737, "bond_order": 0.98, "charge": -1.02, "hydrogen_bonds_accepted": 2}]}], "barrier": {"at_25_C_kJ_per_mol": {"ωB97M-V": 74.5, "PBE0-D3(BJ)": 72.3, "r²SCAN-D4": 56.6, "LC-ωPBE-D3(BJ)": 87.2, "ωB97M-V in C-PCM": 60.4}, "range_over_the_methods_kJ_per_mol": 30.6, "that_range_as_percent_of_ωB97M-V's_barrier": 41, "by_ωB97M-V_it_runs": "from the separate reactants to saddle 3", "its_parts_by_ωB97M-V_kJ_per_mol": {"energy_in_a_vacuum": -84.1, "the_continuum": 97.7, "zero_point_energy": 1.7, "thermal_enthalpy": -4.0, "minus_T_times_entropy": 63.3}, "the_same_rise_by_the_structures'_B3LYP-D4_kJ_per_mol": 81.3}, "rates": [{"celsius": 25, "barrier_by_ωB97M-V_kJ_per_mol": 74.5, "log10_of_the_rate_per_second_with_1_mol_per_L_of_etchant": {"ωB97M-V": -0.3, "PBE0-D3(BJ)": 0.1, "r²SCAN-D4": 2.9, "LC-ωPBE-D3(BJ)": -2.5, "ωB97M-V in C-PCM": 2.2}, "log10_of_the_dilute_rate_constant_from_the_separate_reactants_by_ωB97M-V_L_per_mol_s": -0.3}, {"celsius": 80, "barrier_by_ωB97M-V_kJ_per_mol": 86.0, "log10_of_the_rate_per_second_with_1_mol_per_L_of_etchant": {"ωB97M-V": 0.1, "PBE0-D3(BJ)": 0.5, "r²SCAN-D4": 2.8, "LC-ωPBE-D3(BJ)": -1.7, "ωB97M-V in C-PCM": 2.2}}], "net_reaction": {"about": "That bond's reaction with the neutral reagent, between separate molecules in the continuum with no explicit water, each at 1 mol/L but for water, which is pure. Against eight measured equilibria, ωB97M-V's net reactions are 28 kJ/mol (109%) too favourable for the four in which HF replaces a borate's OH, and 6 (47%) off on average for the rest.", "smiles": "O + [OH][Ge]([OH])([GeH3])[GeH3] >> [GeH4] + [OH][Ge]([OH])([OH])[GeH3]", "free_energy_at_25_C_kJ_per_mol": {"ωB97M-V": -26.6, "PBE0-D3(BJ)": -15.2, "r²SCAN-D4": -27.3, "LC-ωPBE-D3(BJ)": -22.6, "CCSD(T)": -22.3, "ωB97M-V in C-PCM": -28.3}, "energy_without_thermal_terms_by_ωB97M-V_kJ_per_mol": -6.7}, "starts_in_the_search": 8832, "series": ["Ge–GeH₃, with OH or GeH₃ on the centre, in which what changes is the number of GeH₃ groups on the centre", "Ge(GeH₃)–GeH₃, with H or OH on the centre, in which what changes is the number of OH groups on the centre", "Ge(GeH₃)–GeH₃, with OH or F on the centre, in which what changes is the number of F groups on the centre", "M(OH)₂ with two M′H₃ groups, one of which leaves, in which what changes is the elements M and M′", "Ge(GeH₃)(OH)₂–GeH₃ with each etchant"], "structures_ang": {"the separate cluster": ["O -1.349 -1.132 1.211", "Ge -0.415 0.057 0.174", "O -1.645 1.314 -0.341", "Ge 1.050 1.229 1.732", "Ge 0.430 -1.097 -1.813", "H -1.805 -1.797 0.670", "H -2.152 1.022 -1.116", "H 0.211 1.858 2.860", "H 2.054 0.228 2.332", "H 1.812 2.332 0.977", "H 1.154 -0.086 -2.721", "H 1.410 -2.206 -1.389", "H -0.755 -1.722 -2.577"], "the reactants' complex": ["O -1.276 -0.025 0.607", "Ge 0.268 -0.811 0.285", "O 1.248 0.285 -0.849", "Ge -0.007 -2.847 -1.047", "Ge 1.595 -1.005 2.339", "O 1.644 2.600 0.684", "O -0.461 0.937 -2.939", "O -0.986 2.430 1.347", "O -2.761 0.213 -1.501", "H 2.127 2.297 1.468", "H 1.474 1.117 -0.372", "H 1.356 -3.414 -1.499", "H -0.857 -2.568 -2.305", "H -0.723 -3.935 -0.218", "H 2.981 -1.625 2.057", "H 1.816 0.386 2.976", "H 0.879 -1.896 3.378", "H 0.690 2.602 0.963", "H 0.199 0.737 -2.234", "H -1.317 0.693 -2.519", "H -1.522 2.965 0.743", "H -1.129 1.458 1.048", "H -3.044 -0.677 -1.755", "H -2.195 0.083 -0.658"], "saddle 1": ["O -0.137 1.296 0.683", "Ge -0.304 -0.488 0.329", "O -2.144 -0.478 -0.028", "Ge -0.045 -1.828 2.349", "Ge 0.540 -1.107 -1.872", "O 2.368 -0.552 0.768", "O -2.787 0.886 -2.279", "O 2.293 1.673 1.734", "O -0.698 2.695 -1.633", "H 0.738 1.509 1.118", "H -2.668 -0.263 0.760", "H -1.431 -2.154 2.951", "H 0.776 -1.056 3.399", "H 0.668 -3.154 2.023", "H 1.292 -2.450 -1.783", "H 1.514 -0.025 -2.376", "H -0.610 -1.255 -2.891", "H 2.888 -0.490 -0.046", "H -2.483 0.310 -2.998", "H -2.598 0.368 -1.453", "H 2.304 1.575 2.697", "H 2.393 0.602 1.294", "H -0.437 2.253 -0.789", "H -1.433 2.131 -1.957"], "intermediate 1": ["O -1.283 0.770 1.360", "Ge 0.025 -0.553 0.668", "O 1.157 -1.852 -0.412", "Ge 0.214 -1.902 2.699", "Ge 1.584 1.285 0.201", "O 1.067 -0.762 -2.920", "O -1.698 2.712 -0.427", "O -1.402 0.773 -2.458", "O -1.329 -1.120 -0.481", "H -2.120 0.342 1.597", "H 2.066 -1.848 -0.077", "H -0.391 -3.307 2.468", "H 1.701 -2.103 3.073", "H -0.498 -1.278 3.922", "H 3.038 0.762 0.268", "H 1.454 2.427 1.237", "H 1.386 1.907 -1.197", "H 1.139 -1.175 -2.018", "H -0.962 3.330 -0.307", "H -1.556 2.005 0.270", "H -1.472 0.049 -1.789", "H -1.439 1.576 -1.892", "H 0.322 -0.136 -2.832", "H -1.003 -1.901 -0.954"], "saddle 2": ["O -2.041 0.014 0.424", "Ge -0.348 -0.682 0.480", "O 0.382 0.673 1.484", "Ge -0.790 -2.879 1.430", "Ge 2.624 -1.693 0.481", "O 0.007 -0.450 -1.306", "O -2.183 2.604 -0.742", "O -0.983 1.447 -2.975", "O 0.035 3.284 0.786", "H -2.089 0.916 0.033", "H 1.321 0.479 1.639", "H -2.290 -3.087 1.734", "H -0.306 -3.926 0.414", "H 0.032 -2.996 2.725", "H 3.722 -0.922 1.338", "H 3.453 -1.744 -0.878", "H 2.982 -3.157 0.980", "H 0.915 -0.735 -1.496", "H -1.404 2.949 -0.247", "H -1.811 2.289 -1.597", "H -0.621 0.719 -2.408", "H -1.610 1.013 -3.573", "H 0.792 3.545 0.240", "H 0.212 2.342 1.036"], "intermediate 2": ["O -0.716 -1.236 -0.172", "Ge 1.042 -0.887 -0.510", "O 1.286 -1.041 -2.277", "Ge 2.576 -2.285 0.762", "Ge -0.017 1.334 2.907", "O 1.124 0.889 -0.205", "O -2.617 0.689 0.294", "O -1.000 2.110 -1.514", "O -0.652 0.390 -3.608", "H -0.905 -2.184 -0.082", "H 0.593 -0.547 -2.788", "H 2.339 -1.978 2.247", "H 2.262 -3.755 0.447", "H 4.011 -1.929 0.347", "H -0.263 -0.002 3.755", "H -1.589 1.647 2.744", "H 0.148 2.274 4.192", "H 0.908 1.093 0.752", "H -1.979 -0.052 0.161", "H -2.356 1.067 1.155", "H -1.699 1.728 -0.937", "H -0.175 1.791 -1.076", "H -1.448 -0.154 -3.708", "H -0.872 1.036 -2.887"], "saddle 3": ["O -0.868 -1.575 0.413", "Ge 0.849 -1.200 -0.136", "O 0.782 -1.201 -1.947", "Ge 2.407 -2.941 0.556", "Ge -0.957 1.731 2.359", "O 1.112 0.432 0.468", "O -2.661 0.210 -0.642", "O 0.928 2.448 -1.254", "O -0.892 0.913 -2.679", "H -1.116 -2.492 0.216", "H 0.186 -0.485 -2.279", "H 2.476 -2.956 2.093", "H 1.914 -4.304 0.041", "H 3.798 -2.634 -0.025", "H -1.464 0.924 3.609", "H -2.336 2.074 1.673", "H -0.624 3.118 3.022", "H 0.242 0.942 1.292", "H -2.054 -0.453 -0.229", "H -2.708 0.927 0.013", "H 1.777 2.552 -1.708", "H 1.061 1.685 -0.616", "H -0.280 1.556 -2.250", "H -1.574 0.730 -1.992"], "the products' complex": ["O -0.036 -2.373 -2.227", "Ge 0.227 -1.410 -0.683", "O 1.616 -0.298 -1.066", "Ge 0.991 -2.858 1.123", "Ge 0.398 2.173 1.804", "O -1.269 -0.560 -0.445", "O -1.637 1.774 -1.470", "O -2.212 -0.769 1.999", "O 0.793 1.841 -2.662", "H 0.750 -2.895 -2.456", "H 1.346 0.441 -1.662", "H 2.263 -3.614 0.693", "H 1.303 -2.020 2.376", "H -0.109 -3.881 1.460", "H -1.093 2.458 1.553", "H 0.898 3.080 2.945", "H 0.582 0.701 2.206", "H 1.202 2.472 0.530", "H -1.493 0.851 -1.051", "H -1.637 2.388 -0.720", "H -1.839 -0.684 1.064", "H -1.584 -0.277 2.549", "H 0.662 1.578 -3.586", "H -0.123 1.883 -2.274"]}, "run_times": ["search by a learned potential (OrbMol-v2) plus a model of solvation (24 atoms): 827 s on 32 vCPUs (AMD EPYC).", "convergence of saddles, with the descents to their ends, by B3LYP-D4 in C-PCM water, in PySCF, 3 runs (24 atoms): 697 to 718 s each on 8 vCPUs (AMD EPYC).", "relaxation of the lowest candidates by B3LYP-D4 in C-PCM water, in PySCF, 4 runs (24 atoms): 331 to 499 s each on 8 vCPUs (AMD EPYC).", "vibrations by B3LYP-D4 in C-PCM water, in PySCF, 8 runs (13 to 24 atoms): 180 to 1,098 s each on 16 vCPUs (AMD EPYC, Intel Xeon).", "search by a learned potential (OrbMol-v2) plus a model of solvation, 3 runs (11 to 13 atoms): 85 to 298 s each on 16 vCPUs (AMD EPYC, Intel Xeon).", "relaxation of the lowest candidates by B3LYP-D4 in C-PCM water, in PySCF, 5 runs (3 to 13 atoms): 17 to 264 s each on 4 vCPUs (AMD EPYC).", "vibrations by B3LYP-D4 in C-PCM water, in PySCF, 4 runs (3 to 11 atoms): 7 to 210 s each on 4 vCPUs (AMD EPYC).", "search by a learned potential (OrbMol-v2) plus a model of solvation, 2 runs (3 to 5 atoms): 10 to 15 s each on 4 vCPUs (AMD EPYC).", "def2-TZVPD single points in PySCF, in four functionals in SMD water, and in ωB97M-V also in C-PCM and a vacuum, 12 runs (3 to 24 atoms): 18 to 862 s each on 4 vCPUs (AMD EPYC, Intel Xeon)."]}